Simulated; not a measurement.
{"formula": "Mn3Pt12Sb", "space_group": "P4/mmm", "property": "orbital make-up of the electronic states", "method": {"name": "r²SCAN, with Löwdin's projections of the states", "program": "our DFT code", "known_error": "In our tests on 61 crystals, our DFT code and VASP agreed within 0.05 eV on a centre and 1 point on a share nine times in ten, but another choice of orbitals often changes a share by 10 to 60% of itself, and typically moves a centre by 0.1 eV, or by 0.3 for an early metal's d and 0.7 for a metal's p."}, "notes": ["Our DFT code projects the states on free atoms' orbitals, made orthogonal by Löwdin's method, and our own script averages over energy, so counts and shares are approximate.", "A shell's centre is the mean energy of the middle 80% of its filled states, over all its element's atoms, and its marks are the means around their 10% and 90% points. Its count includes its share of the bonds, so a formally empty shell has one too.", "Energies are from the Fermi level, and states are counted down to −12 eV, or −17 for Sb 5s and Sb 5p. A shell may have gaps between its marks, so its centre is a mean and needn't be a level. Weight in a distant band can pull a mark far out, and the centre too.", "Densities of states are of both spins, and are converged to about 5%, except beside narrow peaks and in dips. Those at the Fermi level are averaged over about 0.1 eV, so beside a steep edge they take in its tail.", "The rest of the states lies in shells that aren't named, such as most elements' outer s, or in no orbital, as between the atoms. Most metals' empty p shells aren't projected on, so their neighbours' counts and shares take in part of that weight.", "These states are calculated without spin–orbit coupling, which would split Pt 5d and Sb 5p.", "The remaining notes are on the crystal's structure and ground state.", "r²SCAN can give a metal moments that are too large, or that the real one lacks, and can choose the wrong order."], "caution": "The crystal's structure or ground state is in some doubt; see the notes after the results.", "structure": {"cell": {"a": 3.94, "c": 15.841}, "sites": [["Mn", "1a", 0, 0, 0], ["Mn", "2g", 0, 0, 0.2432], ["Pt", "1c", 0.5, 0.5, 0], ["Pt", "1d", 0.5, 0.5, 0.5], ["Pt", "2h", 0.5, 0.5, 0.2452], ["Pt", "4i", 0, 0.5, 0.1221], ["Pt", "4i", 0, 0.5, 0.3672], ["Sb", "1b", 0, 0, 0.5]], "relaxed_in": "r²SCAN", "starting_structure": "a calculated one from the Alexandria database"}, "values": {"filled_shells": {"Mn 3d": {"electrons_per_atom": 5.5, "centre_eV": -2.88, "lower_mark_eV": -5.2, "upper_mark_eV": -0.9}, "Pt 5d": {"electrons_per_atom": 9.0, "centre_eV": -3.46, "lower_mark_eV": -5.9, "upper_mark_eV": -1.0}, "Sb 5s": {"electrons_per_atom": 1.7, "centre_eV": -10.16, "lower_mark_eV": -12.5, "upper_mark_eV": -1.6}, "Sb 5p": {"electrons_per_atom": 3.0, "centre_eV": -5.83, "lower_mark_eV": -8.1, "upper_mark_eV": -1.9}}, "states_at_the_fermi_level_per_eV_per_atom": 0.69, "mean_states_per_eV_per_atom_in_ranges_from_the_fermi_level": {"−1.5 to 0 eV": 0.97, "−0.3 to 0 eV": 0.67, "0 to 0.3 eV": 0.6, "0 to 1.5 eV": 0.39}, "shares_at_the_fermi_level_percent": {"Pt 5d": 82, "Mn 3d": 6, "Sb 5p": 2, "the rest": 11}, "states_at_the_fermi_level_per_eV_per_atom_of_its_element": {"Mn 3d": 0.2, "Pt 5d": 0.75, "Sb 5s": 0.038, "Sb 5p": 0.19}}, "ground_state": {"method": "r²SCAN", "program": "our DFT code", "energy_above_hull_meV_per_atom": 24, "magnetic_order": "antiferromagnetic", "kind_of_order_is_decided_in_this_method": false}, "notes_on_the_results": {"notes": ["Within 1.5 eV of the Fermi level the density of states, per eV and atom and averaged over about 0.1 eV, is highest (1.33) at −0.85 eV. Within 1.5 eV of the Fermi level it is lowest (0.24) at +0.75 eV.", "The remaining notes are on the crystal's structure and ground state.", "The magnetic order is undecided, since the lowest states are too close to rank with confidence."]}, "run_times": {"this_property": ["Our DFT code, r²SCAN single point with density of states (32 atoms, 243 k-points, 867-point k-mesh for the density of states, spin-polarised): 5.1 min on 16 vCPUs (AMD EPYC)."]}}